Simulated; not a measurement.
{"step": "SiH2I2* → SiH2I* + I*", "covered_by": "Cl*, 6 in the cell, or 5.7 a nm²", "face": "δ-Ni₂Si(100)", "about": "Part of a network of reactions for the thermal atomic layer deposition of Ni2Si on itself. The slab was cut from the crystal at rev-vdW-DF2's lattice (a = 5.016, b = 3.715, c = 7.040 Å), and is 6.9 Å thick, with its lowest 44% of atoms held and Ni outermost. In rev-vdW-DF2 it had the lowest surface energy, by only 1 to 3%, of 57 endings of 9 low-index faces that aren't polar, each in its smallest cell, at chemical potentials midway between those of the film's equilibria with its two neighbouring solids. In rev-vdW-DF2's tests of this slab with Cl, CO and an adatom, a finer k-mesh than the energies' moved an energy of adsorption by up to 0.007 eV (0.5%), a wider cell (where the site was the same) by 0.009 eV (0.7%), and more held layers by 0.07 eV (5.0%), where the percentages are of those energies' mean size. The film is taken to be this form of the crystal, though it may grow in another, or be amorphous.", "method": "Plane-wave PAW DFT in our DFT code. rev-vdW-DF2 made the structures and vibrations, from starts that learned potentials proposed, and r²SCAN+rVV10, optB88-vdW and RPBE are single points on those structures. optB88-vdW is close kin to rev-vdW-DF2, so their agreement shows little. RPBE has no dispersion, so it binds large fragments too weakly, to the slab and to each other. A star marks what is adsorbed. Energies are electronic, with no zero-point energy unless they say so. PET-MAD ran with D3 dispersion. The slab is Ni48Si24, with its lowest 32 atoms held, in a cell of 1.05 nm² by 25 Å, with a dipole correction. Its k-mesh is 2×2 shifted for structures and 3×3 for energies, which are extrapolated from a Gaussian smearing of 0.2 eV. Each energy had a search for lower electronic states. rev-vdW-DF2's also tested for a magnet, and the other methods have spin only where it found one. In a bond or a structure the slab's atoms are marked (s) and the layer's (l), and z is from the slab's highest atom under the layer alone. Atoms count as bonded within 1.22 times the sum of their covalent radii plus 0.1 Å, and hollows of different stacking aren't told apart. Wavenumbers are with the slab held still, so by the reduced mass the stretch of a bond to one of its atoms is too low, by up to about half where that atom is much the lighter. The layer is held still too, so the stretch of a heavy atom's bond to one of its light atoms can be several times too low. The layer's copies are spectators, and whatever the equation names is added to them. Every structure has that same count, which stay whole on the slab but are arranged anew, and its energy is taken against the layer alone, as its own search arranged it, which needn't be the lowest way. What is added can squeeze the spectators into the rest of a small cell, which can cost more than on a wide face at this coverage. Only a metal atom that is added, bare or in a complex, may bond to spectators, and not if one of its ligands is their like. Any other bond to one counts as another species, and so as another step. Whether such a layer would form, or last at a process's temperature, isn't tested here. Each reactant and product is at its lowest found, in a cell of its own with the whole layer. But SiH2I2* was sought by landing the free molecule, so a lower form may lie behind a barrier. A path may pass through such a form, and the values still count from the given one.", "the_layer_alone_in_rev-vdW-DF2": {"copies_by_their_bonds": {"Cl to 2 Ni": 4, "Cl to 1 Ni and 1 Si": 2}}, "search": "The learned potential PET-MAD began 18 scans and 40 guesses with the bonds half made, tried tops in 80 further arrangements of the spectators, and refined the lowest. DFT tried 2 of its lowest paths, and a lower one may exist. Moves between sites, of the spectators too, are taken to be faster than the step.", "known_errors": ["Against 15 barriers of small molecules on Ru, Rh, Ir and NiAl, derived from measurements (three are those of functionals that match molecular beams, one of them RPBE), the mean absolute error was 0.41 eV (46% of the mean size) in rev-vdW-DF2, 0.50 (55%) in r²SCAN+rVV10, 0.35 (39%) in optB88-vdW and 0.16 (18%) in RPBE. On average rev-vdW-DF2 put the 7 from the gas 0.56 eV (77%) too low, the 5 splittings on the surface 0.29 eV (31%) too low and the 3 recombinations 0.28 eV (22%) too high. In rev-vdW-DF2, 29 differences between them of over 0.2 eV (0.87 on average) were 58% off, and 86% had the right sign. So rev-vdW-DF2 missed our pass mark (0.2 eV and 25%, with differences under 50% off and 85% right in sign). RPBE met it. Trends between faces are barely tested. No measured case had a halogen, a precursor or a large ligand, or was on Mo or a silicide.", "That check is of clean faces. Among spectators only two values were checked, water's binding among O on Ru and CO's barrier to burning among O on Rh (with 0.44 of a layer, against the measured 0.5), and the mean absolute error was 0.18 eV (20% of the mean size) in rev-vdW-DF2, 0.33 (37%) in r²SCAN+rVV10, 0.18 (21%) in optB88-vdW and 0.27 (30%) in RPBE. These are too few for a pass.", "A lower arrangement may exist. A fragment that is no step's reactant has seldom had such a start.", "Of 161 random states and tops on covered faces, a search twice as long from another seed found one lower by over 0.1 eV for 29 (18%), by 1.12 eV at most, and only a higher one for 25. It found one for 1 of the 2 that had none.", "In 14 random cases with no spin in the narrower cells, VASP's r²SCAN+rVV10 gave the saddles' heights over their two ends within 0.008 eV of this program's on average (1.0% of their mean size), and 0.04 eV at worst."], "outcome": "The top is a saddle that was converged on DFT's forces, with a negative curvature along its mode. DFT relaxations from its two sides gave the structures before and after it. Those could stop at 0.05 eV/Å, so either may be a shelf and no true minimum.", "top_above_the_reactants_eV": {"covered": {"rev-vdW-DF2": 0.28, "r²SCAN+rVV10": 0.22, "optB88-vdW": 0.43, "RPBE": 0.46, "range": "0.24 eV, 69% of their mean size (0.21 eV without RPBE)"}, "clean": {"rev-vdW-DF2": 0.3, "r²SCAN+rVV10": 0.34, "optB88-vdW": 0.27, "RPBE": 0.26}}, "top_above_the_free_molecule_eV": {"covered": {"rev-vdW-DF2": -1.16, "r²SCAN+rVV10": -1.43, "optB88-vdW": -1.06, "RPBE": 0.47, "range": "1.90 eV, 184% of their mean size (0.37 eV without RPBE)", "signs": "differ, but only by RPBE's"}, "clean": {"rev-vdW-DF2": -2.34, "r²SCAN+rVV10": -2.51, "optB88-vdW": -2.25, "RPBE": -1.08}}, "top_above_the_products_eV": {"covered": {"rev-vdW-DF2": 1.54, "r²SCAN+rVV10": 1.65, "optB88-vdW": 1.59, "RPBE": 1.42, "range": "0.23 eV, 15% of their mean size (0.11 eV without RPBE)"}, "clean": {"rev-vdW-DF2": 1.3, "r²SCAN+rVV10": 1.58, "optB88-vdW": 1.15, "RPBE": 1.29}}, "reaction_energy_eV": {"covered": {"rev-vdW-DF2": -1.25, "r²SCAN+rVV10": -1.43, "optB88-vdW": -1.17, "RPBE": -0.95, "range": "0.48 eV, 40% of their mean size (0.26 eV without RPBE)", "signs": "agree"}}, "rise_of_the_top_from_the_clean_face_eV": {"rev-vdW-DF2": 1.18, "r²SCAN+rVV10": 1.08, "optB88-vdW": 1.2, "RPBE": 1.55, "range": "0.47 eV, 38% of their mean size (0.12 eV without RPBE)", "signs": "agree"}, "entrance": "PET-MAD pressed the molecule through the layer onto the slab and lifted it off in several ways, and DFT relaxed only the highest point of the lowest one or two, with the height of its centre held and springs that keep its bonds from stretching far, which can raise it. A point whose layer then moved by over 0.8 Å is passed over, so the easiest way in may be lower. It lay 1.8 Å from the slab, and at -0.91 eV against the free molecule in rev-vdW-DF2. So no clear barrier over the gas was seen, but the potential may hide one further in. The layer moved by up to 0.3 Å in that relaxation, so a point further in may lie higher.", "rates": {"about": "By transition-state theory, at kT/h over the highest in free energy of the top and the two sides, with no tunnelling, diffusion or count of equivalent paths. Where two fragments meet, a constant is per site, and is to be multiplied by both coverages. The adsorbate's atoms vibrate harmonically on a rigid slab, with imaginary modes and those under 50 cm⁻¹ raised to that, which understates the entropy of what is loosely bound. They leave out the layer's own vibrations and the entropy of its arrangements.", "°C": [200, 300, 400], "forward": {"rev-vdW-DF2_zero_point_change_to_the_top_eV": -0.03, "rev-vdW-DF2_prefactor_over_the_top_at_300_°C_per_s": "1.8e+12", "log10_rate_constant_per_s": {"rev-vdW-DF2": [9.5, 10.0, 10.3], "r²SCAN+rVV10": [10.2, 10.5, 10.8], "optB88-vdW": [8.0, 8.7, 9.2], "RPBE": [7.6, 8.4, 9.0], "range": [2.6, 2.1, 1.8], "range_without_RPBE": [2.2, 1.8, 1.6]}}, "backward": {"rev-vdW-DF2_zero_point_change_to_the_top_eV": -0.05, "rev-vdW-DF2_prefactor_over_the_top_at_300_°C_per_s": "1.9e+12", "log10_rate_constant_per_s": {"rev-vdW-DF2": [-3.6, -0.8, 1.1], "r²SCAN+rVV10": [-4.8, -1.8, 0.3], "optB88-vdW": [-4.2, -1.3, 0.7], "RPBE": [-2.3, 0.2, 2.0], "range": [2.5, 2.0, 1.7], "range_without_RPBE": [1.2, 1.0, 0.8]}}, "from_the_gas": {"about": "Of an ideal gas that is trapped at every collision, and then either leaves or takes this step, on 15 sites a nm². It assumes a free way to where the path begins, which may be a ready hole in the layer, so the real chance may be orders of magnitude lower.", "collisions_per_site_and_s_at_10_Pa": [4800.0, 4400.0, 4000.0], "log10_chance_per_collision_if_the_way_in_is_free": {"rev-vdW-DF2": [0.0, 0.0, 0.0], "r²SCAN+rVV10": [0.0, 0.0, 0.0], "optB88-vdW": [0.0, 0.0, 0.0], "RPBE": [-10.3, -9.3, -8.6], "range": [10.3, 9.3, 8.6], "range_without_RPBE": [0.0, 0.0, 0.0]}}}, "in_rev-vdW-DF2": {"apart": {"SiH2I2*": "I to 1 Ni; Si to 1 Ni; H to 1 Ni", "I*": "I to 2 Ni", "SiH2I*": "Si to 2 Ni; I to 1 Ni"}, "along_the_path": {"before": {"eV_against_the_top_on_the_structures_mesh": -0.16, "parting_Si2–I5_Å": 2.66, "bonded": "Si to 2 Ni; H to 1 Ni (×2); I to 2 Ni"}, "top": {"eV_against_the_top_on_the_structures_mesh": 0.0, "parting_Si2–I5_Å": 3.35, "bonded": "Si to 2 Ni; H to 1 Ni (×2); I to 2 Ni"}, "after": {"eV_against_the_top_on_the_structures_mesh": -0.5, "parting_Si2–I5_Å": 3.88, "bonded": "Si to 2 Ni; H to 1 Ni; I to 2 Ni"}}, "at_the_top": {"bonds_to_the_slab_Å": {"Si2–Ni(s)": [2.23, 2.25], "H3–Ni(s)": [1.66], "H4–Ni(s)": [1.79], "I5–Ni(s)": [2.57, 2.63]}, "own_bonds_Å": {"I1–Si2": 2.42, "Si2–H3": 1.59, "Si2–H4": 1.56}, "bader_charge_e": 0.13, "bader_charges_e": {"I1": -0.41, "Si2": 1.73, "H3": -0.49, "H4": -0.51, "I5": -0.18}, "work_function_eV": {"the_layer_alone": 5.86, "with_it": 5.17}, "wavenumbers_cm-1": "53i 26 34 65 80 115 134 233 418 514 539 686 969 1642 1763", "to_the_nearest_spectators_Å": ["H3–Cl(l) 2.67", "I5–Cl(l) 3.53", "Si2–Cl(l) 3.53"], "structure_Å": "I1 0.00 0.00 3.73; Si2 0.43 -0.84 1.51; H3 1.75 -0.21 0.86; H4 0.21 -2.37 1.33; I5 3.03 -2.93 1.84; Ni(s) 0.87 -0.02 -0.54; Ni(s) -0.88 -1.84 0.00; Ni(s) 3.49 -2.55 -0.66; Ni(s) 1.81 -4.33 -0.04; Cl(l) 2.70 2.21 1.44; Cl(l) 5.39 -0.34 1.41; Cl(l) -2.44 -2.88 1.36"}}, "doubts": ["Some of these results are doubtful; see the notes after them."], "notes_on_the_results": {"doubts": ["In rev-vdW-DF2 2 of 6 starts of SiH2I2* didn't stay as they were. The lowest of those became SiHI2* + H*, 0.22 eV below the given state, which may be short-lived.", "On PET-MAD 17 of 56 starts of SiH2I2* broke up, so it may split where it reaches the slab, as most of those starts put it in a ready hole in the layer. Its state is only the lowest that stayed whole.", "In rev-vdW-DF2 2 of 5 starts of SiH2I2* on the clean face didn't stay as they were. The lowest of those became SiHI2* + H*, 0.02 eV below the given state, which may be short-lived.", "On PET-MAD 56 of 112 starts of SiH2I2* on the clean face broke up, so it may split as it lands. Its state is only the lowest that stayed whole.", "SiH2I* on the clean face has a pose 0.11 eV lower in rev-vdW-DF2 that counts as broken, though its Si–I distance is only 3.35 Å, so its energy depends on where a bond is taken to end.", "In rev-vdW-DF2 1 of 6 starts of SiH2I* on the clean face didn't stay as they were. The lowest of those became SiH2* + I*, 0.11 eV below the given state, which may be short-lived."]}, "run_times": ["a search for a fragment's layers with the learned potential PET-MAD (86 atoms): 2,637 s on 16 vCPUs (AMD EPYC).", "anneals by molecular dynamics, and relaxations with a learned potential, and not DFT (78 atoms): 63 s on one shared H100.", "relaxations with a learned potential, and not DFT (78 atoms): 1 s on one shared H100.", "rev-vdW-DF2 relaxation of a slab in our DFT code, 4 runs (78 atoms): 54 to 76 s each on 16 vCPUs (AMD EPYC).", "rev-vdW-DF2 single point on a slab in our DFT code, with a search for lower electronic states, 4 runs (78 to 83 atoms): 24 to 302 s each on 16 vCPUs (AMD EPYC).", "a search for a fragment's poses with the learned potential PET-MAD (77 atoms): 854 s on 16 vCPUs (Intel Xeon).", "a search for a step's saddles with the learned potential PET-MAD, 2 runs (77 to 83 atoms): 779 to 939 s each on 16 vCPUs (AMD EPYC).", "a search for a fragment's poses among spectators with the learned potential PET-MAD (83 atoms): 624 s on 16 vCPUs (AMD EPYC).", "rev-vdW-DF2 search for a saddle and its ends in our DFT code, with the learned potential PET-MAD choosing the steps (83 atoms): 594 s on 16 vCPUs (AMD EPYC).", "r²SCAN+rVV10 single point on a slab in our DFT code, with a search for lower electronic states, 2 runs (78 to 83 atoms): 133 to 234 s each on 16 vCPUs (AMD EPYC, Intel Xeon).", "optB88-vdW single point on a slab in our DFT code, with a search for lower electronic states, 2 runs (78 to 83 atoms): 68 to 142 s each on 16 vCPUs (AMD EPYC, Intel Xeon).", "RPBE single point on a slab in our DFT code, with a search for lower electronic states, 2 runs (78 to 83 atoms): 35 to 69 s each on 16 vCPUs (AMD EPYC, Intel Xeon).", "rev-vdW-DF2 force constants of an adsorbate by finite differences in our DFT code (83 atoms): 407 s on 16 vCPUs (AMD EPYC)."]}